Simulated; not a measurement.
{"formula": "BaCaCuGeSi2", "space_group": "Fmmm", "property": "Bader charges", "method": {"name": "r²SCAN, with Bader's analysis of the density", "program": "our DFT code", "known_error": "In our tests on over 100 crystals, our DFT code's and VASP's mean charges of an element differed by 0.01 e in the median, and by about 0.3 e at most, in perchlorates, where our DFT code's match a calculation with all the electrons."}, "notes": ["A Bader charge is not an oxidation state: in a salt it's usually smaller, and in an alloy it also counts how the atoms share the space.", "Our own script averages the atoms' charges, and gives any maximum of the density on a bond between two like atoms of a non-metal or metalloid to those atoms.", "Electrons between the atoms, as in an electride, count as an atom's unless the density has a maximum there."], "values": {"mean_charges_e": {"Ba": 1.22, "Ca": 1.42, "Cu": -0.44, "Ge": -1.0, "Si": -0.6}, "mean_basin_volumes_Å3": {"Ba": 26.1, "Ca": 15.4, "Cu": 20.1, "Ge": 27.7, "Si": 25.4}}, "structure": {"cell": {"a": 8.249, "b": 9.362, "c": 14.516}, "sites": [["Ba", "8f", 0.25, 0.25, 0.25], ["Ca", "8h", 0, 0.2417, 0], ["Cu", "8i", 0, 0, 0.3405], ["Ge", "8i", 0, 0, 0.1623], ["Si", "16n", 0.2414, 0, 0.4201]], "relaxed_in": "r²SCAN", "starting_structure": "a calculated one from the Open Quantum Materials Database"}, "ground_state": {"method": "r²SCAN", "program": "our DFT code", "energy_above_hull_meV_per_atom": 52, "magnetic_order": "none"}, "run_times": {"this_property": ["Our DFT code, r²SCAN single point with Bader charges (12 atoms, 360 k-points): 16 s on 16 vCPUs (AMD EPYC)."]}}